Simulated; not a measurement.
{"subject": "InGaZnO₄ with Pb on 6.25% of the Zn sites (7.7×10²⁰ cm⁻³)", "series": ["Dopants on 6.25% of the Zn sites of InGaZnO₄ (7.7×10²⁰ cm⁻³)", "Pb on Zn in InGaZnO₄"], "host": {"name": "InGaZnO₄", "space_group": "R3m", "conventional_vectors_ang": {"a": [-1.655, 2.867, 0.0], "b": [3.311, 0.0, 0.0], "c": [0.0, 0.0, -25.765]}, "about": "Its lattice was relaxed beforehand in our DFT code, with r²SCAN. It's a crystal with its Ga and Zn in separate layers. Real IGZO has those mixed, and in transistors is mostly amorphous.", "conduction_edge_at": "Γ", "valence_edge_at": "0.33 of the way from Γ to Z"}, "cell": {"about": "One neutral dopant in a periodic cell with the undoped lattice, so the dopants form an ordered array, all of them substitutional, with no pairs, clusters or compensating defects. It doesn't show whether so much can be dissolved, or how much of it would be active in a real sample. In particular, one neutral dopant can't form a negative DX centre by taking another's electron.", "formula": "Zn15In16Ga16O64Pb", "nearest_dopants_apart_ang": 11.5, "vectors_ang": [[-6.621, 3.823, 8.588], [6.621, 3.823, 8.588], [0.0, 7.646, -8.588]]}, "structure": {"method": "r²SCAN in VASP 6.6.1 (our patched build), on a k-mesh of 3×3×3, through Γ, with our own optimiser. PBEsol first relaxed 6 starts with no symmetry in a cell of 63 atoms: the dopant on its site, with its neighbours moved out or in, with a bond broken in either of two ways, and shaken. r²SCAN then relaxed the lowest few there, each with the symmetry that it nearly had, and the best once more with no symmetry and a bond stretched. That search was repeated in a cell of 28 atoms, where free electrons cost more, and its best form, if new, was tried too. The lowest, and up to five others that might be lower at this concentration, were then relaxed in this cell. A form with less symmetry is taken only if it's lower by about 0.03 eV. In r²SCAN, a dopant whose valence differs from the replaced atom's began with a moment, and unless one is given lost it, or was lower without it. A hybrid's own relaxation, which wasn't run, might trap a carrier that this leaves free.", "known_error": "The search can miss a lower form for a dopant with two or more spare electrons. ", "site": "Zn site, beside 4 O", "point_group": "3m", "keeps_the_site's_symmetry": true, "dopant's_move_ang": 0.07, "atoms'_largest_offset_from_that_point_group_ang": 0.012, "bonds_ang": ["O 2.268", "O 2.303", "O 2.305", "O 2.305"], "the_replaced_atom's_bonds_ang": ["O 1.969", "O 1.993", "O 1.993", "O 1.993"], "atoms_near_the_dopant_ang": ["Pb 0.000 0.000 0.000", "O 0.000 0.015 -2.268", "O 0.000 2.181 0.737", "O 1.895 -1.082 0.743", "O -1.895 -1.082 0.743", "O 0.000 0.008 2.555", "Ga 1.698 -0.969 2.667", "Ga -1.698 -0.969 2.667", "Ga 0.000 1.966 2.666", "Zn -1.688 -2.910 0.042", "Zn 1.688 -2.910 0.042", "Zn -3.374 0.012 0.042", "Zn 3.374 0.012 0.042", "Zn 1.685 2.930 0.042", "Zn -1.685 2.930 0.042", "In 1.677 -0.955 -3.107", "In -1.677 -0.955 -3.107", "In 0.000 1.949 -3.106", "O -1.646 -2.831 -1.918", "O 1.646 -2.831 -1.918", "O -3.285 0.008 -1.917", "O 3.285 0.008 -1.917", "O 1.640 2.860 -1.918", "O -1.640 2.860 -1.918", "O 0.000 -3.798 0.629", "O 3.301 1.917 0.629", "O -3.301 1.917 0.629"]}, "lattice_strain": {"method": "r²SCAN in VASP 6.6.1 (our patched build): the doped cell's stress, less the undoped cell's and corrected for the plane waves' cutoff and the forces left on its atoms, over the host's stiffness. This is the strain that would free the cell, to first order, averaged over the dopant's orientations. It includes the free carriers' own effect. The bands below are at the undoped lattice, and the gap's further change is the undoped host's under this strain, in r²SCAN.", "known_error": "Against measured lattices, for 17 dopants in Si, Ge, diamond, GaAs, GaSb and two oxides, the median error in the strain over the dopants' density was 0.25 Å³, or 9%, with every sign right, which passed our check. In those oxides, Nb's in SrTiO₃ was 1% too large, and Sn's in In₂O₃ 37% too small. It has no layered host.", "mean_linear_strain_percent": 0.385, "by_axis_percent": {"across c": 0.169, "along c": 0.816}, "linear_strain_over_the_dopants'_density_ang3": 5.02, "gap's_further_change_eV": -0.055}, "bands": {"method": "Each method is a self-consistent run in VASP 6.6.1 (our patched build) on the structure above, with a Gaussian smearing of 0.08 eV and no spin–orbit coupling. Our own script unfolds its orbitals by projecting them on the host's Bloch states. A doped cell's band edge is where most of the weight of the host's edge state has gone, so the dopant's own states may lie in the gap beyond it. Where the dopant splits degenerate states, an edge or valley is the mean of those that fold onto one k-point of the cell. Changes are from the same cell with no dopant, and an edge's own shift is against the mean potential at the cores of the host's atoms beyond the dopant's neighbours. A share on an atom is that of the weight within all the atoms' spheres. Carriers count as free where over half of their orbital (or 35%, if that gives a whole number of them) lies on the host's few states nearest the edge, or nearly all on its nearest dozen, and the edge itself holds some. Two filled orbitals that share one such state evenly count as one. The plane waves reach 430 eV, with the PAW files Ga_d_GW, In_d_GW, O_GW, Pb_d_GW and Zn_GW. Levels are from the doped cell's valence edge, and their ranges are over the k-points that were run. The dopant's own are the states with over a quarter of their weight on it, within the energies that were looked at. For these levels, an edge that isn't well defined is taken as the undoped cell's, aligned by the potential at the cores, or, in a cell with no free carriers or partly filled band, as its lowest empty level, if that is higher.", "known_error": "Which of a dopant's carriers are bound, and its own levels, weren't checked against measurements, and one dopant in a cell can't be a mixture of charge states. Mo on 6.25% of In₂O₃'s In sites has no free electrons here in HSE06, though measured Mo-doped films have 2 to 5×10²⁰ cm⁻³. In our tests on F in ZnO and Al in Si, a cutoff of 620 eV with finer grids moved the meta-GGAs' change of gap, Fermi level and mass by at most 1%. For Al in 54 atoms of Si, a finer k-mesh moved HSE06's by 3%, 1% and under 1%. The array's shape matters. For 147 dopants in two shapes of cell, scaled to one concentration, r²SCAN's change of gap differed by a median of 0.012 eV (28% of it), and for one in ten by over 0.04 eV, or more than its own size. ", "r²SCAN, a meta-GGA": {"k_mesh": "3×3×3, through Γ", "spin": "It was run without spin.", "outcome": "It gives no free carriers.", "undoped_gap_eV": 1.746, "conduction_edge": {"note": "It isn't well defined, since the dopant spreads its weight over levels that lie well apart.", "split_between": [{"shift_eV": -0.773, "weight_percent": 39}, {"shift_eV": 0.391, "weight_percent": 60}]}, "valence_edge": {"shift_eV": -0.041, "weight_kept_percent": 92, "on_the_dopant_percent": 0.2}, "gap_between_the_cell's_filled_and_empty_bands_at_the_k_points_run_eV": 0.919, "conduction_band_at_the_level_that_one_electron_for_each_dopant_would_reach": {"slope_over_the_undoped_band's": 0.89, "with_only_the_seven_nearest_put_down_to_the_array": 0.89, "with_the_array's_own_slowing": 0.83, "weight_kept_percent": 88, "on_the_dopant_percent": 2.0, "mostly_in_its_shell": "s", "on_the_replaced_atom_when_undoped_percent": 0.5}, "impurity_bands_in_the_gap": [{"mean_eV": 1.22, "range_eV": [1.01, 1.26], "filled_percent": 100, "on_the_dopant_percent": 27, "on_its_neighbours_percent": 51, "can_hold_electrons": 2}], "dopant's_own_levels": [{"shell": "s", "lies": "in the gap", "mean_eV": 1.23, "range_eV": [1.19, 1.26], "filled_percent": 100, "on_the_dopant_percent": 27}], "energies_looked_at_eV": [-1.2, 5.7]}, "TASK, a meta-GGA made for band gaps": {"k_mesh": "3×3×3, through Γ", "spin": "It was run without spin.", "outcome": "It gives no free carriers.", "undoped_gap_eV": 2.672, "conduction_edge": {"note": "It isn't well defined, since the dopant spreads its weight over levels that lie well apart.", "split_between": [{"shift_eV": -1.502, "weight_percent": 19}, {"shift_eV": 0.24, "weight_percent": 80}]}, "valence_edge": {"shift_eV": -0.036, "weight_kept_percent": 93, "on_the_dopant_percent": 0.2}, "gap_between_the_cell's_filled_and_empty_bands_at_the_k_points_run_eV": 1.626, "conduction_band_at_the_level_that_one_electron_for_each_dopant_would_reach": {"slope_over_the_undoped_band's": 0.92, "with_only_the_seven_nearest_put_down_to_the_array": 0.91, "with_the_array's_own_slowing": 0.86, "weight_kept_percent": 91, "on_the_dopant_percent": 1.3, "mostly_in_its_shell": "s", "on_the_replaced_atom_when_undoped_percent": 0.5}, "impurity_bands_in_the_gap": [{"mean_eV": 1.3, "range_eV": [1.21, 1.32], "filled_percent": 100, "on_the_dopant_percent": 29, "on_its_neighbours_percent": 54, "can_hold_electrons": 2}], "dopant's_own_levels": [{"shell": "s", "lies": "in the gap", "mean_eV": 1.3, "range_eV": [1.21, 1.32], "filled_percent": 100, "on_the_dopant_percent": 29}], "energies_looked_at_eV": [-1.1, 6.4]}, "LAK, a meta-GGA made for gaps and bonding": {"k_mesh": "3×3×3, through Γ", "spin": "It was run without spin.", "outcome": "It gives no free carriers.", "undoped_gap_eV": 1.978, "conduction_edge": {"note": "It isn't well defined, since the dopant spreads its weight over levels that lie well apart.", "split_between": [{"shift_eV": -0.939, "weight_percent": 32}, {"shift_eV": 0.347, "weight_percent": 67}]}, "valence_edge": {"shift_eV": -0.04, "weight_kept_percent": 93, "on_the_dopant_percent": 0.2}, "gap_between_the_cell's_filled_and_empty_bands_at_the_k_points_run_eV": 1.087, "conduction_band_at_the_level_that_one_electron_for_each_dopant_would_reach": {"slope_over_the_undoped_band's": 0.89, "with_only_the_seven_nearest_put_down_to_the_array": 0.89, "with_the_array's_own_slowing": 0.84, "weight_kept_percent": 89, "on_the_dopant_percent": 1.9, "mostly_in_its_shell": "s", "on_the_replaced_atom_when_undoped_percent": 0.5}, "impurity_bands_in_the_gap": [{"mean_eV": 1.25, "range_eV": [1.08, 1.28], "filled_percent": 100, "on_the_dopant_percent": 28, "on_its_neighbours_percent": 52, "can_hold_electrons": 2}], "dopant's_own_levels": [{"shell": "s", "lies": "in the gap", "mean_eV": 1.25, "range_eV": [1.22, 1.28], "filled_percent": 100, "on_the_dopant_percent": 28}], "energies_looked_at_eV": [-1.2, 5.9]}, "no_result": {"HSE06": "It wasn't run in this cell."}, "agreement": "The methods agree on the number of free carriers."}, "run_times": ["PBEsol relaxation of a doped cell in VASP, 12 runs (28 to 63 atoms): 52 to 563 s each on 8 vCPUs (AMD EPYC, Intel Xeon).", "r²SCAN relaxation of a doped cell in VASP, 6 runs (28 to 112 atoms): 1,830 to 9,706 s each on 32 vCPUs (AMD EPYC, Intel Xeon).", "r²SCAN relaxation of a doped cell in VASP, 4 runs (28 atoms): 813 to 2,256 s each on 16 vCPUs (AMD EPYC, Intel Xeon).", "r²SCAN relaxation of a doped cell in VASP (28 atoms): 1,162 s on 8 vCPUs (AMD EPYC).", "r²SCAN bands of the doped cell in VASP (112 atoms): 2,653 s on 32 vCPUs (AMD EPYC).", "r²SCAN bands of the undoped cell in VASP (112 atoms): 1,329 s on 32 vCPUs (Intel Xeon).", "TASK bands of the doped cell in VASP (112 atoms): 3,523 s on 32 vCPUs (AMD EPYC).", "TASK bands of the undoped cell in VASP (112 atoms): 3,031 s on 32 vCPUs (AMD EPYC).", "LAK bands of the doped cell in VASP (112 atoms): 2,419 s on 32 vCPUs (AMD EPYC).", "LAK bands of the undoped cell in VASP (112 atoms): 1,080 s on 32 vCPUs (Intel Xeon).", "r²SCAN stress of the doped cell in VASP (112 atoms): 4,294 s on 32 vCPUs (Intel Xeon).", "r²SCAN stress of the undoped cell in VASP (112 atoms): 1,818 s on 32 vCPUs (AMD EPYC)."]}